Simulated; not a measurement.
{"title": "GeH₄(g) → GeH₃* + H*, at an adatom and the nearest rest atom (bare Ge and bare Ge) on Ge(111)-2×2 with adatoms", "sort": "dissociative adsorption", "process": "epitaxy on Ge from the vapour, or its doping, pretreatment or contamination", "equation": "GeH₄(g) → GeH₃* + H*", "surface": "Ge(111)-2×2 with adatoms: one adatom over a second-layer atom (the T4 site) and one rest atom in each 2×2 unit, as a model of the clean face's larger reconstruction. It is clean. The site is an adatom and the nearest rest atom (Ge and Ge), which are bare. In the equation, * marks a group on the surface.", "molecules": ["germane"], "series": [{"series": "dissociative adsorption, as the crystal changes (reaction: GeH₄(g) → GeH₃* + H*; face: (111)-2×2 with adatoms; cover of the other sites: none; site: an adatom and the nearest rest atom)", "what_changes": "the crystal", "here": "Ge, at an adatom and the nearest rest atom (bare Ge and bare Ge)"}, {"series": "dissociative adsorption, as the face changes (reaction: GeH₄(g) → GeH₃* + H*; crystal: Ge; cover of the other sites: none)", "what_changes": "the face", "here": "(111)-2×2 with adatoms, at an adatom and the nearest rest atom (bare Ge and bare Ge)"}, {"series": "dissociative adsorption, as the reaction changes (crystal: Ge; face: (111)-2×2 with adatoms; cover of the other sites: none; at an adatom and the nearest rest atom (bare Ge and bare Ge))", "what_changes": "the reaction", "here": "GeH₄(g) → GeH₃* + H*"}], "method": {"slab": "The slab has 8 atomic layers, and was built at the bulk's r²SCAN+rVV10 lattice constants. Its lowest two layers are held, as is the underside's ending of H. The top's reconstruction and cover were chosen, and weren't tested against others. For this record DFT relaxed all but the 36 held atoms of the slab's 111 (Ge₉₉H₁₂), in a periodic cell of 13.86 by 13.86 Å at 60° (1.66 nm²) that is 30 Å high.", "dft": "Plane-wave PAW DFT in our DFT code, with a cutoff of 510 eV (around which the plane waves fade out), a 2×2 mesh of k-points shifted from Γ by 0.5 and 0.5 of a step, Gaussian smearing of 0.02 eV and a dipole correction. Each gas is one molecule in a box, at the same cutoff. Structures were converged on r²SCAN+rVV10's own forces, to 0.03 eV/Å unless a doubt says otherwise, by our optimiser, in which a learned potential only chooses the next point. Each energy is then a single point with a search for lower electronic states, magnetic ones included. The values in HSE06-D3(BJ), rev-vdW-DF2 and RPBE are such single points on r²SCAN+rVV10's structures, and not those methods' own minima or saddles. RPBE has no dispersion term, so can put a state that dispersion binds, as it does a large adsorbed molecule, far too high.", "search": "Paths were searched with the potential PET-MAD (PET-MAD-S 1.6, learned from r²SCAN without spin), with D3(BJ) added. From 4 choices of reacting atoms it relaxed 109 poses with the bonds half made, tried to climb from 16 of them to saddles, and drove the bonds from 10 other starts, and found 22 paths, repeats included. The choices were of these sorts: GeH₃ goes to the Ge adatom and H to the Ge rest atom; GeH₃ goes to the Ge rest atom and H to the Ge adatom. 5 of the lowest paths were then tried in DFT. The record gives one that runs downhill from the gas if there is one, and otherwise the lowest, preferring those without side reactions. Each saddle has a negative curvature in DFT, and was followed down on both sides. A lower path, or another reaction altogether, may exist. Any barrier between the gas and the path's start wasn't searched for in DFT.", "zero_point_terms": "They are harmonic, from the vibrations of 14 atoms at and around the reacting bonds, with all the others held. Each is for r²SCAN+rVV10's own states, and needn't suit a method whose value is between others.", "warnings": "The optimiser's points go through the program's interface for dynamics, which can warn of a trajectory's energy whenever the search jumps to an unrelated structure. A real change of electronic state at a given structure shows against its single point, and is then listed as a doubt."}, "known_errors": ["This sort of step missed our check against measurements. Against 3 measured activation energies of hydrides' and HCl's sticking on Si(001) and Ge(001), with zero-point terms added and the lowest of our mechanisms for each, r²SCAN+rVV10 was off by 0.33 eV on average (98% of their mean size), and too low in each. On the same structures the error was 0.26 eV (77%) in HSE06-D3(BJ), 0.21 eV (62%) in rev-vdW-DF2, 0.19 eV (57%) in RPBE. An apparent activation energy of sticking is only a rough measure of the saddle's energy from the gas.", "In 94 random steps of this kind, a second search with two to four times the tries found a path more than 0.1 eV lower, or one with no barrier, in 6, where barriers averaged 1.0 eV. Six slower ones hadn't ended, and neither search can find a mechanism that wasn't among its routes.", "On our structures, mostly of non-metals, VASP's single points repeated 133 of r²SCAN+rVV10's barriers to 0.008 eV on average (1% of their mean size), and 159 reaction energies to 0.012 eV (1%). A finer k-mesh moved such values by under 0.01 eV on average (under 1%), and by 0.17 eV at most.", "Energies are electronic ones, extrapolated to no smearing, with no zero-point, thermal or entropy terms and no spin–orbit coupling. They hold for this slab and coverage, and the slab's size wasn't varied for this case."], "reacting_bonds": {"site_and_mechanism": "GeH₃ goes to the Ge rest atom and H to the Ge adatom", "bonds_to_form": ["Ge112–Ge3", "H113–Ge110"], "bonds_to_break": ["Ge112–H113"]}, "outcome": "One saddle was found on the path.", "values": [{"quantity": "barrier", "definition": "The energy of the saddle less that of the adsorbed complex. The path itself starts 0.12 eV above the latter, and no barrier between those two was calculated.", "eV": {"r²SCAN+rVV10": 0.81, "HSE06-D3(BJ)": 0.84, "rev-vdW-DF2": 0.9, "RPBE": 1.0}, "agreement": "The slab's 3 methods with dispersion span 0.09 eV, or 11% of r²SCAN+rVV10's value.", "zero_point_term_to_add_eV": {"r²SCAN+rVV10": -0.05}}, {"quantity": "saddle's energy from the gas", "definition": "The energy of the saddle less that of the reactants apart. It's negative where the saddle lies below the gas's level.", "eV": {"r²SCAN+rVV10": 0.54, "HSE06-D3(BJ)": 0.45, "rev-vdW-DF2": 0.65, "RPBE": 1.14}, "agreement": "The slab's 3 methods with dispersion agree on the sign, and span 0.20 eV, or 37% of r²SCAN+rVV10's value. RPBE, without dispersion, has the same sign as r²SCAN+rVV10.", "zero_point_term_to_add_eV": {"r²SCAN+rVV10": -0.04}}, {"quantity": "reverse barrier", "definition": "The energy of the saddle less that of the path's end.", "eV": {"r²SCAN+rVV10": 1.58, "HSE06-D3(BJ)": 1.69, "rev-vdW-DF2": 1.36, "RPBE": 1.5}, "agreement": "The slab's 3 methods with dispersion span 0.33 eV, or 21% of r²SCAN+rVV10's value.", "zero_point_term_to_add_eV": {"r²SCAN+rVV10": -0.06}}, {"quantity": "largest rise", "definition": "Each method's own largest rise from one state to a later one, between the reactants and the products, among the states that it calculated. In r²SCAN+rVV10 it's from the adsorbed complex to the saddle.", "eV": {"r²SCAN+rVV10": 0.81, "HSE06-D3(BJ)": 0.84, "rev-vdW-DF2": 0.9, "RPBE": 1.14}, "agreement": "The slab's 3 methods with dispersion span 0.09 eV, or 11% of r²SCAN+rVV10's value.", "zero_point_term_to_add_eV": {"r²SCAN+rVV10": -0.05}}, {"quantity": "adsorption energy", "definition": "The energy of the adsorbed complex less that of the reactants apart. It's negative where the gas binds, before it reacts. Only places near the reacting sites were searched.", "eV": {"r²SCAN+rVV10": -0.27, "HSE06-D3(BJ)": -0.39, "rev-vdW-DF2": -0.25, "RPBE": 0.14}, "agreement": "The slab's 3 methods with dispersion agree on the sign, and span 0.14 eV, or 52% of r²SCAN+rVV10's value. RPBE, without dispersion, has the opposite sign to r²SCAN+rVV10.", "zero_point_term_to_add_eV": {"r²SCAN+rVV10": 0.02}}, {"quantity": "reaction energy", "definition": "The energy of the path's end less that of the reactants apart. It's negative where the step releases energy. The product is the minimum in which this path ends, and may not be the lowest.", "eV": {"r²SCAN+rVV10": -1.05, "HSE06-D3(BJ)": -1.24, "rev-vdW-DF2": -0.71, "RPBE": -0.36}, "agreement": "The slab's 3 methods with dispersion agree on the sign, and span 0.53 eV, or 50% of r²SCAN+rVV10's value. RPBE, without dispersion, has the same sign as r²SCAN+rVV10.", "zero_point_term_to_add_eV": {"r²SCAN+rVV10": 0.02}}], "rate_constants": {"about": "log₁₀ of rates in s⁻¹ over one saddle at one site, by harmonic transition-state theory. Each takes its method's energies, and r²SCAN+rVV10's quantum vibrations of the atoms that the zero-point terms cover, with those under 50 cm⁻¹ raised to that. The spread is that of the methods with dispersion. It isn't the whole error, since tunnelling, other paths, anharmonic motion and the other atoms' entropy are left out. None is given where a barrier is too low for the theory, or from a molecule that the method binds by under 3kT. They haven't been checked against measurements, and aren't rates of growth or etching.", "tables": [{"of": "From the gas over the saddle. It's for a free site and an ideal gas at 1 Torr, and holds while adsorbed molecules mostly desorb again. None is given where they would mostly fill the site.", "rates": [{"celsius": 300, "log10_per_second": {"r²SCAN+rVV10": -2.4, "HSE06-D3(BJ)": -1.6, "rev-vdW-DF2": -3.4, "RPBE": -7.7}, "spread_in_decades": 1.8}, {"celsius": 400, "log10_per_second": {"r²SCAN+rVV10": -1.7, "HSE06-D3(BJ)": -1.0, "rev-vdW-DF2": -2.5, "RPBE": -6.2}, "spread_in_decades": 1.5}, {"celsius": 500, "log10_per_second": {"r²SCAN+rVV10": -1.1, "HSE06-D3(BJ)": -0.5, "rev-vdW-DF2": -1.8, "RPBE": -5.0}, "spread_in_decades": 1.3}]}, {"of": "From the adsorbed complex over the saddle. The molecule can desorb instead, so this doesn't rank gases by how readily they react.", "rates": [{"celsius": 300, "log10_per_second": {"r²SCAN+rVV10": 4.1, "HSE06-D3(BJ)": 3.9, "rev-vdW-DF2": 3.3, "RPBE": null}, "spread_in_decades": 0.8}, {"celsius": 400, "log10_per_second": {"r²SCAN+rVV10": 5.1, "HSE06-D3(BJ)": 4.9, "rev-vdW-DF2": 4.4, "RPBE": null}, "spread_in_decades": 0.7}, {"celsius": 500, "log10_per_second": {"r²SCAN+rVV10": 5.8, "HSE06-D3(BJ)": 5.6, "rev-vdW-DF2": 5.2, "RPBE": null}, "spread_in_decades": 0.6}]}, {"of": "Backwards from the path's end over the saddle.", "rates": [{"celsius": 300, "log10_per_second": {"r²SCAN+rVV10": -1.1, "HSE06-D3(BJ)": -2.0, "rev-vdW-DF2": 0.9, "RPBE": -0.4}, "spread_in_decades": 2.9}, {"celsius": 400, "log10_per_second": {"r²SCAN+rVV10": 0.9, "HSE06-D3(BJ)": 0.1, "rev-vdW-DF2": 2.6, "RPBE": 1.5}, "spread_in_decades": 2.5}, {"celsius": 500, "log10_per_second": {"r²SCAN+rVV10": 2.4, "HSE06-D3(BJ)": 1.7, "rev-vdW-DF2": 3.9, "RPBE": 2.9}, "spread_in_decades": 2.2}]}]}, "states": {"about": "All of these are r²SCAN+rVV10's, unless a key names another method. An atom's number is its place in the cell, and a bonded neighbour is any atom within about 1.3 times the sum of the covalent radii, which at a saddle can be a mere contact. Energies count from the surface before the step, with any arriving gas far away. An imaginary wavenumber is from DFT's curvature along a direction that the optimiser's model gave, so its size is a lower limit. Stiff vibrations are the harmonic ones above 1300 cm⁻¹, of the atoms around the reacting bonds alone. Bader's charges are left out where their basins were doubtful, and on a slab with covalent bonds between like atoms, where their signs can mislead. Löwdin's are on another scale, and are too positive by the electrons that their orbitals miss, as their mean shows. A slab's gap and edges are those of the whole thin slab at its k-points, surface states and underside included, so they aren't the material's own. Those points omit Γ, so they can overstate even the slab's gap, and serve only to compare states. Where a molecule has no bound empty level, its LUMO is a state of its box. The dipole is the whole cell's, and is positive where its positive end is on top.", "in_order": [{"state": "the surface before the step", "is": "a minimum", "bonded_neighbours_Å": {"Ge3": "Ge14 2.48, Ge17 2.48, Ge15 2.48", "Ge110": "Ge16 2.59, Ge2 2.62, Ge4 2.63, Ge6 2.63"}, "loewdin_charges_e": {"Ge3": -0.09, "Ge110": 0.11, "mean of all atoms": 0.03}, "gap_eV": {"r²SCAN+rVV10": 0.6, "HSE06-D3(BJ)": 0.87}, "band_edges_from_the_vacuum_eV": {"r²SCAN+rVV10": {"highest_filled": -4.81, "lowest_empty": -4.21}, "HSE06-D3(BJ)": {"highest_filled": -4.88, "lowest_empty": -4.01}}, "dipole_e_Å": -0.26}, {"state": "the arriving gas", "is": "a molecule of GeH₄", "lengths_Å": {"Ge112–H113": 1.52}, "stiff_vibrations_per_cm": [2165, 2175, 2176, 2176], "bonded_neighbours_Å": {"Ge112": "H113 1.52, H116 1.52, H115 1.52, H114 1.52", "H113": "Ge112 1.52"}, "loewdin_charges_e": {"Ge112": 0.39, "H113": -0.04, "mean of all atoms": 0.04}, "homo_lumo_gap_eV": {"r²SCAN+rVV10": 8.5, "HSE06-D3(BJ)": 8.66}}, {"state": "the adsorbed complex", "is": "a minimum off the path, the lowest that was found with the gas whole, which may lie at another site", "energy_eV": -0.27, "lengths_Å": {"Ge112–H113": 1.52, "H115–Ge10": 2.97, "Ge112–Ge12": 3.94}, "stiff_vibrations_per_cm": [2124, 2146, 2159, 2163], "bonded_neighbours_Å": {"Ge10": "Ge19 2.49, Ge22 2.50, Ge24 2.50, Ge111 2.63", "Ge12": "Ge23 2.49, Ge22 2.50, Ge14 2.50, Ge109 2.63", "Ge112": "H116 1.52, H114 1.52, H113 1.52, H115 1.53", "H113": "Ge112 1.52", "H115": "Ge112 1.53"}, "loewdin_charges_e": {"Ge10": 0.02, "Ge12": 0.02, "Ge112": 0.36, "H113": -0.05, "H115": -0.07, "mean of all atoms": 0.03}, "gap_eV": {"r²SCAN+rVV10": 0.59, "HSE06-D3(BJ)": 0.86}, "dipole_e_Å": -0.24}, {"state": "the path's start", "is": "a minimum", "energy_eV": -0.15, "lengths_Å": {"Ge112–Ge3": 4.11, "H113–Ge110": 3.14, "Ge112–H113": 1.53}}, {"state": "the saddle", "is": "a saddle", "energy_eV": 0.54, "lengths_Å": {"Ge112–Ge3": 2.81, "H113–Ge110": 1.89, "Ge112–H113": 1.81}, "angles_deg": {"H113–Ge112–Ge3": 133, "Ge112–H113–Ge110": 119}, "imaginary_wavenumber_per_cm": 333, "stiff_vibrations_per_cm": [2037, 2119, 2152], "bonded_neighbours_Å": {"Ge3": "Ge15 2.45, Ge14 2.46, Ge17 2.46, Ge112 2.81", "Ge110": "H113 1.89, Ge2 2.61, Ge6 2.61, Ge4 2.74, Ge16 2.77", "Ge112": "H115 1.52, H116 1.52, H114 1.52, H113 1.81, Ge3 2.81", "H113": "Ge112 1.81, Ge110 1.89"}, "loewdin_charges_e": {"Ge3": -0.07, "Ge110": 0.14, "Ge112": 0.38, "H113": -0.08, "mean of all atoms": 0.03}, "gap_eV": {"r²SCAN+rVV10": 0.55, "HSE06-D3(BJ)": 0.82}, "dipole_e_Å": -0.09}, {"state": "the path's end", "is": "a minimum", "energy_eV": -1.05, "lengths_Å": {"Ge112–Ge3": 2.42, "H113–Ge110": 1.55, "Ge112–H113": 4.74}, "stiff_vibrations_per_cm": [1959, 2108, 2126, 2128], "bonded_neighbours_Å": {"Ge3": "Ge112 2.42, Ge15 2.43, Ge14 2.43, Ge17 2.43", "Ge110": "H113 1.55, Ge6 2.58, Ge2 2.58, Ge4 2.59, Ge16 2.90", "Ge112": "H115 1.53, H114 1.53, H116 1.53, Ge3 2.42", "H113": "Ge110 1.55"}, "loewdin_charges_e": {"Ge3": 0.01, "Ge110": 0.16, "Ge112": 0.27, "H113": -0.03, "mean of all atoms": 0.03}, "gap_eV": {"r²SCAN+rVV10": 0.52, "HSE06-D3(BJ)": 0.79}, "dipole_e_Å": -0.17}]}, "structures": {"about": "Positions in Å of the reacting groups and the atoms that hold them, with the vacuum along +z. The slab is periodic in its plane, so two bonded atoms may be printed a cell apart. The minima and saddles are r²SCAN+rVV10's.", "the path's start": "Ge2 9.29 0.10 18.03; Ge3 5.75 2.00 18.75; Ge4 12.60 2.01 18.01; Ge6 9.29 3.92 18.04; Ge14 6.84 0.15 17.51; Ge15 3.62 2.01 17.49; Ge16 10.38 2.02 16.86; Ge17 6.84 3.86 17.51; Ge110 10.41 2.01 19.46; Ge112 7.94 1.89 22.24; H113 9.45 1.87 22.44; H114 7.53 0.66 21.44; H115 7.25 1.88 23.60; H116 7.56 3.14 21.47", "the saddle": "Ge2 9.31 0.14 18.06; Ge3 5.75 2.00 18.51; Ge4 12.55 2.00 18.09; Ge6 9.31 3.87 18.06; Ge14 6.88 0.10 17.44; Ge15 3.52 2.01 17.50; Ge16 10.41 2.01 16.85; Ge17 6.88 3.91 17.44; Ge110 10.27 2.01 19.62; Ge112 7.33 2.00 20.84; H113 9.12 2.00 21.11; H114 7.57 0.62 20.24; H115 6.55 2.00 22.14; H116 7.57 3.39 20.25", "the path's end": "Ge2 9.39 0.20 18.12; Ge3 5.76 2.00 18.22; Ge4 12.46 2.00 18.11; Ge6 9.39 3.81 18.11; Ge14 6.96 0.03 17.47; Ge15 3.47 2.01 17.43; Ge16 10.39 2.01 16.77; Ge17 6.96 3.98 17.47; Ge110 10.40 2.01 19.67; Ge112 5.67 1.99 20.65; H113 10.38 2.01 21.22; H114 6.37 0.75 21.19; H115 4.21 1.98 21.10; H116 6.36 3.23 21.21"}, "run_times": ["relaxations with the learned potential PET-MAD and D3(BJ) (111 atoms): 57 s on 8 vCPUs (AMD EPYC).", "search for the step's paths with the learned potential PET-MAD and D3(BJ) (116 atoms): 2,631 s on 16 vCPUs (AMD EPYC).", "r²SCAN+rVV10 relaxation in our DFT code, with the learned potential PET-MAD choosing the steps, 3 runs (111 to 116 atoms): 97 to 2,543 s each on 16 vCPUs (AMD EPYC, Intel Xeon).", "r²SCAN+rVV10 single point in our DFT code, with a search for lower electronic states, 6 runs (111 to 116 atoms): 331 to 961 s each on 16 vCPUs (AMD EPYC, Intel Xeon).", "r²SCAN+rVV10 relaxation of a molecule in our DFT code, with the learned potential PET-MAD choosing the steps (5 atoms): 18 s on 8 vCPUs (AMD EPYC).", "r²SCAN+rVV10 single point of a molecule in our DFT code, with a search for lower electronic states (5 atoms): 19 s on 8 vCPUs (AMD EPYC).", "r²SCAN+rVV10 search for saddles and their ends in our DFT code, with the learned potential PET-MAD choosing the steps (116 atoms): 15,113 s on 16 vCPUs (Intel Xeon).", "rev-vdW-DF2 single point of a molecule in our DFT code, with a search for lower electronic states (5 atoms): 11 s on 8 vCPUs (AMD EPYC).", "RPBE single point of a molecule in our DFT code, with a search for lower electronic states (5 atoms): 6 s on 8 vCPUs (AMD EPYC).", "HSE06-D3(BJ) single point of a molecule in our DFT code, with a search for lower electronic states (5 atoms): 16 s on 8 vCPUs (AMD EPYC).", "rev-vdW-DF2 single point in our DFT code, with a search for lower electronic states (111 atoms): 1,041 s on 16 vCPUs (Intel Xeon).", "RPBE single point in our DFT code, with a search for lower electronic states (111 atoms): 260 s on 16 vCPUs (AMD EPYC).", "HSE06-D3(BJ) single point in our DFT code, with a search for lower electronic states (111 atoms): 1,882 s on 32 vCPUs (Intel Xeon).", "rev-vdW-DF2 single points on 3 structures in our DFT code, with a search for lower electronic states (116 atoms): 1,106 s on 16 vCPUs (Intel Xeon).", "RPBE single points on 3 structures in our DFT code, with a search for lower electronic states (116 atoms): 910 s on 16 vCPUs (Intel Xeon).", "HSE06-D3(BJ) single points on 3 structures in our DFT code, with a search for lower electronic states (116 atoms): 6,386 s on 32 vCPUs (AMD EPYC 9755).", "r²SCAN+rVV10 force constants by finite differences in our DFT code, 4 runs (111 to 116 atoms): 1,346 to 4,138 s each on 16 vCPUs (AMD EPYC, Intel Xeon).", "r²SCAN+rVV10 force constants by finite differences in our DFT code (5 atoms): 53 s on 8 vCPUs (AMD EPYC)."]}